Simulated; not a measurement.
{"title": "GeCl₄ leaving (*Si)GeCl₃, with a neighbour's Cl, on Si₀.₅Ge₀.₅(100)-(2×1), with one Cl on each dimer atom (after 2 Cl₂), at site 2", "sort": "elimination of a saturated product", "process": "chemical etching, by neutral molecules or atoms in a vacuum, with no ions, light or solvent", "equation": "(*Si)GeCl₃ + *Si–Cl → *Si–*Si + GeCl₄(g), where the two that stay were already bonded before the step", "notation": "A star marks an atom that is bound to the rest of the solid, a dot a dangling bond, and (g) one molecule or atom in the gas.", "surface": "Si₀.₅Ge₀.₅(100)-(2×1), with one Cl on each dimer atom. The surface had already been through (*Si)₂(*SiCl)GeCl + Cl₂(g) → (*Si)₂GeCl₂ + *SiCl₂. Then came (*Si)₂GeCl₂ + Cl₂(g) → (*Si)GeCl₃ + *SiCl. Each earlier step gave the lowest such product that a search found, whatever its barrier.", "series": [{"series": "A surface atom takes a neighbour's end group (the atom's end groups: Cl₃; the atom's bonds to the solid: 1; the earlier steps: 2 × Cl₂; the group that moves: Cl)", "what_changes": "the surface and its site", "here": "Si₀.₅Ge₀.₅(100)-(2×1), with one Cl on each dimer atom; site 2; (*Si)GeCl₃"}, {"series": "A surface atom takes a neighbour's end group (the surface: Si₀.₅Ge₀.₅(100)-(2×1), with one X on each dimer atom; the site: atom 50, (*Si)GeX₃; the atom's end groups: X₃; the atom's bonds to the solid: 1; the earlier steps: 2 × X₂; the group that moves: X)", "what_changes": "the halogen X", "here": "Cl"}], "method": {"slab": "The slab was cut from the bulk crystal, with 7 atomic layers and an H-capped back. The lowest 2 layers and their H are held. For this record DFT relaxed all but the 32 held atoms of the slab's 84 (Ge₂₈Si₂₈H₁₆Cl₁₂), in a periodic cell of 11.07 by 11.07 Å at 90° (1.22 nm²) that is 27.5 Å high.", "dft": "Plane-wave PAW DFT, with a cutoff of 510 eV (around which the plane waves fade out), a 2×2 mesh of k-points shifted from Γ by 0.5 and 0.5 of a step, Gaussian smearing of 0.01 eV and a dipole correction. Each gas is one molecule in a box, at the same cutoff. Structures were converged on r²SCAN+rVV10's own forces, to 0.03 eV/Å unless a doubt says otherwise, by our optimiser, in which a learned potential only chooses the next point. Each energy is then a single point with a search for lower electronic states, magnetic ones included. The values in HSE06-D3(BJ), rev-vdW-DF2 and RPBE are such single points on r²SCAN+rVV10's structures, and not those methods' own minima or saddles. RPBE has no dispersion term, so can put a state that dispersion binds, as it does a large adsorbed molecule, far too high.", "search": "Paths were searched with the potential PET-MAD (PET-MAD-S 1.6, learned from r²SCAN without spin), with D3(BJ) added. From 3 choices of reacting atoms it relaxed 97 poses with the bonds half made, tried to climb from 3 of them to saddles, and drove the bonds from 10 other starts, and found 11 paths, repeats included. 5 of the lowest paths were then tried in DFT. The record gives the lowest, preferring those without side reactions. Each saddle has a negative curvature in DFT, and was followed down on both sides. A lower path, or another reaction altogether, may exist. Beside those counts, a second search from 23 new starts, with another learned potential, offered DFT two further paths. The path that is given came from it. The lowest product was also sought by a second search, from new starts.", "clusters": "A value “on a cluster” is the slab's in HSE06-D3(BJ), plus the named method's less HSE06-D3(BJ)'s on H15Cl5Ge5Si4, which is cut from each structure around the reacting atoms, with H on its 15 cut bonds. A gas is its own cluster. Those runs are the DFT code's, all-electron and scalar-relativistic, with the functionals in x2c-TZVPPall with added diffuse functions, and with no counterpoise correction. Whatever the cluster leaves out, such as most of a molecule's binding by dispersion, stays the hybrid's. As a test of the cut, the change from r²SCAN+rVV10 to HSE06-D3(BJ) in the reaction energy differs by 0.05 eV between cluster and slab, or 15% of that value. The lowest product has a cluster of its own, around its reacting atoms and any other changed bonds, which is cut from the surface before the step too. No test of that cut is given.", "zero_point_terms": "They are harmonic, from the vibrations of 11 atoms at and around the reacting bonds, with all the others held."}, "known_errors": ["Against seven measured activation energies of eliminations from silanes, halodisilanes and germanes in the gas, r²SCAN+rVV10 with zero-point terms was off by 0.18 eV on average (8%), and missed our mark on the changes between like reactions (0.28 eV off, or about 100% of their mean size). On those molecules ωB97M-V (7%) and CCSD(T) (5%) met our marks. Taking SiF₂, SiCl₂, GeCl₂ or GeBr₂ out of a whole dimer on a perfect (100) terrace needed about twice the energy that their measured desorption temperatures imply (2.1 eV or 93% more, for an assumed prefactor of 10¹⁴ per second), which missed our mark, so a real face probably loses them by another route.", "In a random 44 steps with a whole barrier, a harder search from another seed moved that by a mean 0.04 eV (3%), and lowered no highest saddle by over 0.05 eV, but in two it found only a barrier 0.3 or 0.5 eV (5 or 48%) higher. Of eight with a partial or stray path, it lowered one by 1.05 eV (75% of those barriers' mean). Of 11 with no barrier, it gave a saddle in one. ", "Energies are electronic ones, extrapolated to no smearing, with no zero-point, thermal or entropy terms and no spin–orbit coupling. They hold for this slab and coverage, and the slab's size wasn't varied for this case.", "A surface that earlier steps prepared may not be in its lowest form. ", "The earlier steps leave the group in a pit, where its neighbours' new atoms can press on it, and its leaving relieves that strain. "], "doubts": ["The alloy is one random arrangement, with each layer half Ge and every dimer Si–Ge, whereas Ge gathers at a real face.", "Some of these results are doubtful; see the notes after them."], "reacting_bonds": {"mechanism_searched": "The reacting Ge atom takes Cl from a nearby atom, and leaves. The two atoms that lose a bond are free to join.", "site_and_mechanism": "from a nearby atom", "bonds_to_form": ["Ge50–Cl79"], "bonds_to_break": ["Si55–Cl79", "Ge50–Si47"], "pairs_that_the_search_drew_together": ["Si55–Si47"]}, "outcome": "Two saddles were found on the path.", "values": [{"quantity": "barrier", "definition": "The energy of saddle 2 less that of the surface before the step. It's the path's largest rise from a minimum to a later saddle. Each method takes its own largest such value, among the sound states that it calculated, so in RPBE it's from the surface before the step to saddle 1.", "eV": {"r²SCAN+rVV10": 0.51, "HSE06-D3(BJ)": 0.67, "rev-vdW-DF2": 0.27, "RPBE": -0.68, "ωB97M-V on a cluster": null}, "agreement": "The slab's 3 methods with dispersion span 0.40 eV, or 78% of r²SCAN+rVV10's value. RPBE, without dispersion, has the opposite sign to r²SCAN+rVV10.", "zero_point_term_to_add_eV": {"r²SCAN+rVV10": -0.06}}, {"quantity": "reverse barrier", "definition": "The energy of saddle 2 less that of the path's end. It's the largest such rise on the way back from the path's end. Each method takes its own largest such value, among the sound states that it calculated, so in RPBE it's from the path's end to saddle 1.", "eV": {"r²SCAN+rVV10": 0.5, "HSE06-D3(BJ)": 0.65, "rev-vdW-DF2": 0.4, "RPBE": 0.93, "ωB97M-V on a cluster": null}, "agreement": "The slab's 3 methods with dispersion span 0.25 eV, or 50% of r²SCAN+rVV10's value.", "zero_point_term_to_add_eV": {"r²SCAN+rVV10": -0.02}}, {"quantity": "largest rise", "definition": "Each method's own largest rise from one state to a later one, between the reactants and the products, among the states that it calculated. In r²SCAN+rVV10 it's from the surface before the step to saddle 2.", "eV": {"r²SCAN+rVV10": 0.51, "HSE06-D3(BJ)": 0.67, "rev-vdW-DF2": 0.34, "RPBE": 0.0, "ωB97M-V on a cluster": null}, "agreement": "The slab's 3 methods with dispersion span 0.33 eV, or 65% of r²SCAN+rVV10's value.", "zero_point_term_to_add_eV": {"r²SCAN+rVV10": -0.06}}, {"quantity": "reaction energy", "definition": "The energy of the products apart less that of the surface before the step. It's negative where the step releases energy. The surface after is the lowest of 2 relaxed forms.", "eV": {"r²SCAN+rVV10": 0.36, "HSE06-D3(BJ)": 0.49, "rev-vdW-DF2": 0.21, "RPBE": -1.84, "ωB97M-V on a cluster": 0.42}, "agreement": "The slab's 3 methods with dispersion agree on the sign, and span 0.28 eV, or 78% of r²SCAN+rVV10's value. RPBE, without dispersion, has the opposite sign to r²SCAN+rVV10.", "zero_point_term_to_add_eV": {"r²SCAN+rVV10": -0.05}}, {"quantity": "reaction energy to the lowest product found", "definition": "The energy with the Cl taken from Si42 in place of Si55, to the lowest product of a separate search over sites and conformers, which a learned potential proposed and DFT relaxed. No path to that product was calculated. This case's series take this value. Its route or site: from a nearby atom. In it Si42 is bonded to Si37, Si34 and Si49; Si47 is bonded to Ge38, Ge39 and Si55.", "eV": {"r²SCAN+rVV10": 0.22, "HSE06-D3(BJ)": 0.41, "rev-vdW-DF2": 0.03, "RPBE": -2.23}}, {"quantity": "reaction energy before anything leaves", "definition": "The energy of the path's end less that of the surface before the step.", "eV": {"r²SCAN+rVV10": 0.01, "HSE06-D3(BJ)": 0.02, "rev-vdW-DF2": -0.13, "RPBE": -1.61, "ωB97M-V on a cluster": 0.03}, "agreement": "The slab's 3 methods with dispersion lie on both sides of zero, and span 0.15 eV.", "zero_point_term_to_add_eV": {"r²SCAN+rVV10": -0.04}}, {"quantity": "desorption energy of what leaves", "definition": "The energy of the products apart less that of the path's end. It includes the surface's relaxation afterwards, and no barrier to it was searched for.", "eV": {"r²SCAN+rVV10": 0.35, "HSE06-D3(BJ)": 0.47, "rev-vdW-DF2": 0.34, "RPBE": -0.22, "ωB97M-V on a cluster": 0.39}, "agreement": "The slab's 3 methods with dispersion agree on the sign, and span 0.13 eV, or 37% of r²SCAN+rVV10's value. RPBE, without dispersion, has the opposite sign to r²SCAN+rVV10.", "zero_point_term_to_add_eV": {"r²SCAN+rVV10": -0.01}}], "rate_constants": {"about": "log₁₀ of rates in s⁻¹ over one saddle at one site, by harmonic transition-state theory. Each takes its method's energies, and r²SCAN+rVV10's quantum vibrations of the atoms that the zero-point terms cover, with those under 50 cm⁻¹ raised to that. The spread is that of the methods with dispersion. It isn't the whole error, since tunnelling, other paths, anharmonic motion and the other atoms' entropy are left out. None is given where a barrier is too low for the theory, or from a molecule that the method binds by under 3kT. They haven't been checked against measurements, and aren't rates of growth or etching.", "tables": [{"of": "From the surface before the step over saddle 2.", "rates": [{"celsius": 25, "log10_per_second": {"r²SCAN+rVV10": 6.4, "HSE06-D3(BJ)": 3.7, "rev-vdW-DF2": 10.4, "RPBE": null}, "spread_in_decades": 6.7}, {"celsius": 250, "log10_per_second": {"r²SCAN+rVV10": 10.0, "HSE06-D3(BJ)": 8.5, "rev-vdW-DF2": null, "RPBE": null}}, {"celsius": 600, "log10_per_second": {"r²SCAN+rVV10": 11.9, "HSE06-D3(BJ)": 11.0, "rev-vdW-DF2": null, "RPBE": null}}]}, {"of": "Backwards from the path's end over saddle 2.", "rates": [{"celsius": 25, "log10_per_second": {"r²SCAN+rVV10": 4.8, "HSE06-D3(BJ)": 2.3, "rev-vdW-DF2": 6.6, "RPBE": null}, "spread_in_decades": 4.3}, {"celsius": 250, "log10_per_second": {"r²SCAN+rVV10": 8.4, "HSE06-D3(BJ)": 7.0, "rev-vdW-DF2": 9.4, "RPBE": null}, "spread_in_decades": 2.4}, {"celsius": 600, "log10_per_second": {"r²SCAN+rVV10": 10.3, "HSE06-D3(BJ)": 9.5, "rev-vdW-DF2": 10.9, "RPBE": null}, "spread_in_decades": 1.4}]}]}, "notes": ["ωB97M-V on a cluster gave no energy for saddle 1 and saddle 2. A closed shell or a doublet on the cluster can't stand for the slab's spin."], "states": {"about": "All of these are r²SCAN+rVV10's, unless a key names another method. An atom's number is its place in the cell, and a bonded neighbour is any atom within about 1.3 times the sum of the covalent radii, which at a saddle can be a mere contact. Energies count from the surface before the step, with any arriving gas far away. An imaginary wavenumber is from DFT's curvature along a direction that the optimiser's model gave, so its size is a lower limit. Bader's charges are left out where their basins were doubtful, and on a slab with covalent bonds between like atoms, where their signs can mislead. Löwdin's are on another scale, and are too positive by the electrons that their orbitals miss, as their mean shows. Atoms' moments are Hirshfeld's. A slab's gap and edges are those of the whole thin slab at its k-points, surface states and underside included, so they aren't the material's own. Those points omit Γ, so they can overstate even the slab's gap, and serve only to compare states. Where a molecule has no bound empty level, its LUMO is a state of its box. The dipole is the whole cell's, and is positive where its positive end is on top.", "in_order": [{"state": "the surface before the step", "is": "a minimum", "energy_eV": 0.0, "lengths_Å": {"Ge50–Cl79": 3.66, "Si55–Cl79": 2.06, "Ge50–Si47": 2.52, "Si55–Si47": 2.37}, "bonded_neighbours_Å": {"Si47": "Si55 2.37, Ge38 2.46, Ge39 2.48, Ge50 2.52", "Ge50": "Cl83 2.17, Cl81 2.17, Cl74 2.17, Si47 2.52", "Si55": "Cl79 2.06, Si48 2.31, Si47 2.37, Ge54 2.47", "Cl79": "Si55 2.06"}, "loewdin_charges_e": {"Si47": 0.11, "Ge50": 0.7, "Si55": 0.38, "Cl79": -0.16, "mean of all atoms": 0.04}, "gap_eV": {"r²SCAN+rVV10": 1.56, "HSE06-D3(BJ)": 1.98}, "band_edges_from_the_vacuum_eV": {"r²SCAN+rVV10": {"highest_filled": -6.51, "lowest_empty": -4.95}, "HSE06-D3(BJ)": {"highest_filled": -6.79, "lowest_empty": -4.81}}, "dipole_e_Å": -1.03}, {"state": "the path's start", "is": "a minimum", "energy_eV": 0.0, "lengths_Å": {"Ge50–Cl79": 3.66, "Si55–Cl79": 2.06, "Ge50–Si47": 2.52, "Si55–Si47": 2.37}}, {"state": "saddle 1", "is": "a saddle", "energy_eV": 0.25, "lengths_Å": {"Ge50–Cl79": 3.15, "Si55–Cl79": 2.04, "Ge50–Si47": 3.89, "Si55–Si47": 2.35}, "angles_deg": {"Si55–Cl79–Ge50": 95, "Si47–Ge50–Cl79": 63}, "imaginary_wavenumber_per_cm": 41, "bonded_neighbours_Å": {"Si47": "Si55 2.35, Ge39 2.40, Ge38 2.41, Cl84 2.59", "Ge50": "Cl74 2.19, Cl81 2.20, Cl83 2.21", "Si55": "Cl79 2.04, Si48 2.34, Si47 2.35, Ge54 2.48", "Cl79": "Si55 2.04"}, "loewdin_charges_e": {"Si47": 0.18, "Ge50": 0.56, "Si55": 0.39, "Cl79": -0.12, "mean of all atoms": 0.04}, "moments_muB": {"cell": 0.0, "Ge50": -0.18, "Si47": 0.16}, "gap_eV": {"HSE06-D3(BJ)": 0.78}, "dipole_e_Å": -1.48, "other_bonds_since_the_reactants": "Si47–Cl84 formed"}, {"state": "intermediate 1", "is": "a minimum", "energy_eV": 0.09, "lengths_Å": {"Ge50–Cl79": 3.39, "Si55–Cl79": 2.06, "Ge50–Si47": 4.98, "Si55–Si47": 2.32}}, {"state": "saddle 2", "is": "a saddle", "energy_eV": 0.51, "lengths_Å": {"Ge50–Cl79": 2.42, "Si55–Cl79": 2.33, "Ge50–Si47": 5.73, "Si55–Si47": 2.27}, "angles_deg": {"Si55–Cl79–Ge50": 162, "Si47–Ge50–Cl79": 29}, "imaginary_wavenumber_per_cm": 212, "bonded_neighbours_Å": {"Si47": "Si55 2.27, Ge38 2.33, Ge39 2.36", "Ge50": "Cl81 2.14, Cl74 2.15, Cl83 2.15, Cl79 2.42", "Si55": "Si47 2.27, Si48 2.34, Cl79 2.33, Ge54 2.45", "Cl79": "Si55 2.33, Ge50 2.42"}, "loewdin_charges_e": {"Si47": 0.13, "Ge50": 0.86, "Si55": 0.19, "Cl79": -0.17, "mean of all atoms": 0.04}, "moments_muB": {"cell": 0.0, "Si47": 0.3, "Ge50": -0.17}, "gap_eV": {"r²SCAN+rVV10": 0.71, "HSE06-D3(BJ)": 0.99}, "dipole_e_Å": -1.04}, {"state": "the path's end", "is": "a minimum", "energy_eV": 0.01, "lengths_Å": {"Ge50–Cl79": 2.13, "Si55–Cl79": 3.38, "Ge50–Si47": 6.29, "Si55–Si47": 2.29}, "bonded_neighbours_Å": {"Si47": "Si55 2.29, Ge38 2.35, Ge39 2.38", "Ge50": "Cl81 2.11, Cl74 2.11, Cl83 2.12, Cl79 2.13", "Si55": "Si47 2.29, Si48 2.40, Ge54 2.49", "Cl79": "Ge50 2.13"}, "loewdin_charges_e": {"Si47": 0.26, "Ge50": 1.04, "Si55": -0.03, "Cl79": -0.2, "mean of all atoms": 0.04}, "gap_eV": {"r²SCAN+rVV10": 1.26, "HSE06-D3(BJ)": 1.65}, "dipole_e_Å": -0.86}, {"state": "the surface after the step", "is": "a minimum", "lengths_Å": {"Si55–Si47": 2.3}, "bonded_neighbours_Å": {"Si47": "Si55 2.30, Ge38 2.35, Ge39 2.39", "Si55": "Si47 2.30, Si48 2.41, Ge54 2.50"}, "loewdin_charges_e": {"Si47": 0.26, "Si55": -0.02, "mean of all atoms": 0.04}, "gap_eV": {"r²SCAN+rVV10": 1.25, "HSE06-D3(BJ)": 1.65}, "band_edges_from_the_vacuum_eV": {"r²SCAN+rVV10": {"highest_filled": -6.29, "lowest_empty": -5.04}, "HSE06-D3(BJ)": {"highest_filled": -6.56, "lowest_empty": -4.92}}, "dipole_e_Å": -0.89}, {"state": "the leaving gas", "is": "a molecule of GeCl₄", "lengths_Å": {"Ge50–Cl79": 2.11}, "bonded_neighbours_Å": {"Ge50": "Cl83 2.11, Cl74 2.11, Cl79 2.11, Cl81 2.12", "Cl79": "Ge50 2.11"}, "loewdin_charges_e": {"Ge50": 1.06, "Cl79": -0.19, "mean of all atoms": 0.06}, "homo_lumo_gap_eV": {"r²SCAN+rVV10": 5.29, "HSE06-D3(BJ)": 6.33}}]}, "structures": {"about": "Positions in Å of the reacting groups and the atoms that hold them, with the vacuum along +z. The minima and saddles are r²SCAN+rVV10's. The slab is periodic in its plane, so two bonded atoms may be printed a cell apart.", "the path's start": "Ge38 10.99 8.35 12.59; Ge39 8.41 11.01 12.77; Si47 9.90 9.75 14.29; Si48 12.62 12.43 13.77; Ge50 9.25 9.28 16.68; Ge54 13.47 8.85 15.09; Si55 11.88 10.73 15.16; Cl74 8.78 11.38 16.95; Cl79 12.01 11.66 16.98; Cl81 11.07 8.70 17.71; Cl83 7.82 8.45 18.07; Cl84 6.99 8.43 15.02", "saddle 1": "Ge38 10.98 8.34 12.52; Ge39 8.38 11.09 12.60; Si47 9.82 9.80 14.04; Si48 12.60 12.39 13.82; Ge50 9.10 9.57 17.85; Ge54 13.37 8.88 15.15; Si55 11.68 10.70 15.15; Cl74 8.61 11.24 19.19; Cl79 11.34 11.60 16.95; Cl81 10.88 8.70 18.80; Cl83 7.51 8.14 18.38; Cl84 7.88 8.31 14.87", "saddle 2": "Ge38 11.05 8.24 12.39; Ge39 8.35 11.10 12.55; Si47 10.00 9.86 13.69; Si48 12.51 12.37 13.90; Ge50 9.61 10.33 19.39; Ge54 13.32 8.87 15.09; Si55 11.59 10.60 15.13; Cl74 8.64 12.02 20.29; Cl79 10.74 10.81 17.29; Cl81 10.99 9.45 20.77; Cl83 8.12 8.86 18.88; Cl84 7.70 8.32 15.06", "the path's end": "Ge38 11.02 8.25 12.41; Ge39 8.38 11.10 12.57; Si47 10.16 10.00 13.71; Si48 12.46 12.29 13.88; Ge50 8.21 9.70 19.68; Ge54 13.27 8.95 15.12; Si55 11.52 10.70 15.41; Cl74 7.09 11.38 20.31; Cl79 9.40 10.23 18.00; Cl81 9.47 9.05 21.25; Cl83 6.91 8.12 19.13; Cl84 7.84 8.34 14.96"}, "notes_on_the_results": {"doubts": ["The layer is crowded, with a Cl of the reacting atom 3.06 Å from another atom's, and the energies include that strain or its relief.", "Another proposed path, which might be lower, came to nothing in DFT. A fragment took another site first."]}, "run_times": ["search for the lowest product with the learned potential PET-MAD and D3(BJ), 3 runs (82 to 84 atoms): 106 to 290 s each on 16 vCPUs (AMD EPYC, Intel Xeon).", "r²SCAN+rVV10 relaxation, with the learned potential PET-MAD choosing the steps, 10 runs (79 to 84 atoms): 36 to 330 s each on 16 vCPUs (AMD EPYC, Intel Xeon).", "r²SCAN+rVV10 single point, with a search for lower electronic states, 17 runs (79 to 84 atoms): 75 to 661 s each on 16 vCPUs (AMD EPYC, Intel Xeon).", "r²SCAN+rVV10 relaxation of a molecule in the DFT code, with the learned potential PET-MAD choosing the steps, 3 runs (2 to 5 atoms): 10 to 49 s each on 8 vCPUs (AMD EPYC, Intel Xeon).", "r²SCAN+rVV10 single point of a molecule in the DFT code, with a search for lower electronic states, 3 runs (2 to 5 atoms): 13 to 46 s each on 8 vCPUs (AMD EPYC, Intel Xeon).", "relaxations with the learned potential PET-MAD and D3(BJ) (84 atoms): 115 s on 8 vCPUs (Intel Xeon).", "search for the step's paths with the learned potential PET-MAD and D3(BJ) (84 atoms): 1,603 s on 16 vCPUs (AMD EPYC).", "starts for a second search with the learned potential PET-MAD and D3(BJ) (84 atoms): 242 s on 8 vCPUs (AMD EPYC).", "searches for saddles and their ends with a learned potential, and not DFT (84 atoms): 43 s on one shared H100.", "single points on a second search's paths with the learned potential PET-MAD and D3(BJ) (84 atoms): 49 s on 4 vCPUs (Intel Xeon).", "r²SCAN+rVV10 search for saddles and their ends in the DFT code, with the learned potential PET-MAD choosing the steps (84 atoms): 22,007 s on 16 vCPUs (Intel Xeon).", "first guesses at the step's saddles with the learned potential PET-MAD and D3(BJ) (84 atoms): 202 s on 16 vCPUs (Intel Xeon).", "relaxations with a learned potential, and not DFT (79 atoms): 4 s on one shared H100.", "checks of the proposed structures with the learned potential PET-MAD and D3(BJ) (84 atoms): 38 s on 8 vCPUs (AMD EPYC).", "rev-vdW-DF2 single point, with a search for lower electronic states, 2 runs (79 to 84 atoms): 153 to 158 s each on 16 vCPUs (Intel Xeon).", "RPBE single point, with a search for lower electronic states, 2 runs (79 to 84 atoms): 176 to 192 s each on 16 vCPUs (Intel Xeon).", "HSE06-D3(BJ) single point, with a search for lower electronic states (79 atoms): 22 s on one H100.", "rev-vdW-DF2 single point of a molecule in the DFT code, with a search for lower electronic states (5 atoms): 12 s on 8 vCPUs (AMD EPYC).", "RPBE single point of a molecule in the DFT code, with a search for lower electronic states (5 atoms): 7 s on 8 vCPUs (AMD EPYC).", "HSE06-D3(BJ) single point of a molecule in the DFT code, with a search for lower electronic states (5 atoms): 16 s on 8 vCPUs (AMD EPYC).", "HSE06-D3(BJ) single point, with a search for lower electronic states (84 atoms): 904 s on 16 vCPUs (AMD EPYC).", "rev-vdW-DF2 single points on 4 structures in the DFT code, with a search for lower electronic states (84 atoms): 433 s on 16 vCPUs (Intel Xeon).", "RPBE single points on 4 structures in the DFT code, with a search for lower electronic states (84 atoms): 519 s on 16 vCPUs (Intel Xeon 6975P-C).", "HSE06-D3(BJ) single points on 4 structures in the DFT code, with a search for lower electronic states (84 atoms): 99 s on one H100.", "r²SCAN+rVV10 force constants by finite differences in the DFT code, 5 runs (79 to 84 atoms): 667 to 4,904 s each on 16 vCPUs (AMD EPYC, Intel Xeon).", "r²SCAN+rVV10 force constants by finite differences in the DFT code (5 atoms): 77 s on 8 vCPUs (AMD EPYC).", "single points of a molecule or a capped cluster in HSE06-D3(BJ), ωB97M-V, r²SCAN+rVV10, in a triple-zeta basis, in the DFT code, 3 runs (29 to 34 atoms): 41 to 68 s each on 16 vCPUs (AMD EPYC, AMD EPYC 9755, Intel Xeon).", "single points of a molecule or a capped cluster in HSE06-D3(BJ), ωB97M-V, r²SCAN+rVV10, in a triple-zeta basis, in the DFT code, 3 runs (5 to 29 atoms): 8 to 72 s each on 8 vCPUs (AMD EPYC, AMD EPYC 9755, Intel Xeon)."]}